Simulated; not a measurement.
{"formula": "Mn3O(PO4)3", "space_group": "P2_1/m", "property": "electric field gradients and quadrupole couplings", "method": {"name": "r²SCAN+U (U = 1.7 eV on Mn)", "program": "dft", "known_error": "In our tests on 74 crystals, none a known magnet or with a U, 83 quadrupole couplings lay typically 10% from the measured ones, but small ones can be far off, and in four salts with nearly degenerate d orbitals Fe's Mössbauer splittings were mostly 1.6 to 3 times too large."}, "notes": ["The gradients are for atoms at rest. Vzz is the tensor's principal value of largest size. A coupling is the size of eQVzz/h, for the isotope's tabulated quadrupole moment Q (Stone, IAEA, INDC(NDS)-0833, 2021). A site's number counts its element's sites in the structure's order.", "The gradients are those of the magnetic state, whose order, uneven filling of the orbitals or slight distortion can give a site a gradient or an asymmetry that the structure's symmetry forbids. Where it makes a site's atoms differ, the largest is given. An NQR line leaves out the hyperfine field of that order, which would split it.", "The remaining notes are on the crystal's structure and ground state.", "r²SCAN+U can choose the wrong magnetic order, or give one to a crystal that really has none."], "caution": "Some of these results are doubtful; see the notes after them.", "structure": {"cell": {"a": 7.281, "b": 6.099, "c": 10.342, "beta": 100.28}, "sites": [["Mn", "2a", 0, 0, 0], ["Mn", "2e", 0.237, 0.25, 0.5493], ["Mn", "2e", 0.6261, 0.25, 0.8073], ["P", "2e", 0.2713, 0.25, 0.2273], ["P", "2e", 0.3041, 0.25, 0.8841], ["P", "2e", 0.7835, 0.25, 0.5299], ["O", "2e", 0.0827, 0.25, 0.1165], ["O", "2e", 0.2103, 0.25, 0.3581], ["O", "2e", 0.3513, 0.25, 0.7427], ["O", "2e", 0.5075, 0.25, 0.9579], ["O", "2e", 0.6518, 0.25, 0.6322], ["O", "2e", 0.8746, 0.25, 0.9026], ["O", "2e", 0.9851, 0.25, 0.5987], ["O", "4f", 0.1967, 0.0432, 0.9094], ["O", "4f", 0.2693, 0.5515, 0.5605], ["O", "4f", 0.3797, 0.053, 0.1935]], "relaxed_in": "r²SCAN+U (U = 1.7 eV on Mn)", "starting_structure": "a calculated one from the Materials Project"}, "values": {"sites": {"Mn1": {"Vzz_1e21_V_per_m2": -6.09, "asymmetry": 0.98, "isotope": "55Mn", "quadrupole_coupling_size_MHz": 48.6, "highest_NQR_line_MHz": 12.9}, "Mn2": {"Vzz_1e21_V_per_m2": -2.16, "asymmetry": 0.22, "Vzz_axis": "towards a neighbouring O", "isotope": "55Mn", "quadrupole_coupling_size_MHz": 17.3, "highest_NQR_line_MHz": 5.13}, "Mn3": {"Vzz_1e21_V_per_m2": 3.31, "asymmetry": 0.89, "Vzz_axis": "towards a neighbouring O", "isotope": "55Mn", "quadrupole_coupling_size_MHz": 26.4, "highest_NQR_line_MHz": 7.12}, "P1": {"Vzz_1e21_V_per_m2": 4.96, "asymmetry": 0.15}, "P2": {"Vzz_1e21_V_per_m2": -2.54, "asymmetry": 0.87}, "P3": {"Vzz_1e21_V_per_m2": 1.81, "asymmetry": 0.49}, "O1": {"Vzz_1e21_V_per_m2": -12.2, "asymmetry": 0.4, "isotope": "17O", "quadrupole_coupling_size_MHz": 7.53, "highest_NQR_line_MHz": 2.19}, "O2": {"Vzz_1e21_V_per_m2": 10.8, "asymmetry": 0.21, "isotope": "17O", "quadrupole_coupling_size_MHz": 6.7, "highest_NQR_line_MHz": 1.99}, "O3": {"Vzz_1e21_V_per_m2": -11.1, "asymmetry": 0.35, "isotope": "17O", "quadrupole_coupling_size_MHz": 6.86, "highest_NQR_line_MHz": 2.01}, "O4": {"Vzz_1e21_V_per_m2": -9.53, "asymmetry": 0.82, "isotope": "17O", "quadrupole_coupling_size_MHz": 5.9, "highest_NQR_line_MHz": 1.61}, "O5": {"Vzz_1e21_V_per_m2": 11.1, "asymmetry": 0.64, "isotope": "17O", "quadrupole_coupling_size_MHz": 6.89, "highest_NQR_line_MHz": 1.94}, "O6": {"Vzz_1e21_V_per_m2": -12.4, "asymmetry": 0.13, "isotope": "17O", "quadrupole_coupling_size_MHz": 7.68, "highest_NQR_line_MHz": 2.3}, "O7": {"Vzz_1e21_V_per_m2": 9.15, "asymmetry": 0.44, "isotope": "17O", "quadrupole_coupling_size_MHz": 5.67, "highest_NQR_line_MHz": 1.64}, "O8": {"Vzz_1e21_V_per_m2": 10.5, "asymmetry": 0.43, "isotope": "17O", "quadrupole_coupling_size_MHz": 6.48, "highest_NQR_line_MHz": 1.88}, "O9": {"Vzz_1e21_V_per_m2": 10.2, "asymmetry": 0.38, "isotope": "17O", "quadrupole_coupling_size_MHz": 6.3, "highest_NQR_line_MHz": 1.84}, "O10": {"Vzz_1e21_V_per_m2": 11.0, "asymmetry": 0.4, "isotope": "17O", "quadrupole_coupling_size_MHz": 6.81, "highest_NQR_line_MHz": 1.98}}}, "ground_state": {"method": "r²SCAN+U", "program": "dft", "energy_above_hull_meV_per_atom": 61, "magnetic_order": "ferromagnetic", "kind_of_order_is_decided_in_this_method": false}, "notes_on_the_results": {"notes": ["By Löwdin's projections, Mn1's d orbitals hold 4.90 electrons, and dxy + dx²−y² − (dxz + dyz)/2 − dz² is −0.04, with z along the axis of Vzz; Mn2's d orbitals hold 4.93 electrons, and dxy + dx²−y² − (dxz + dyz)/2 − dz² is −0.30, with z along the axis of Vzz; Mn3's d orbitals hold 4.91 electrons, and dxy + dx²−y² − (dxz + dyz)/2 − dz² is −0.02, with z along the axis of Vzz. These counts move charge from anions to cations, so they compare only between sites with like neighbours, and to about 0.03 electron. A positive imbalance makes Vzz more positive, but uneven p orbitals, which aren't counted, often outweigh it.", "At P1, P2, P3, O1, O2, O3, O4, O5, O6, O7, O8, O9 and O10, a coarser mesh of k-points may change the gradient by up to a quarter, or by 0.04 × 10²¹ V/m² where it is small.", "Where the asymmetry is near 1, Vzz's sign and axis say little.", "The remaining notes are on the crystal's structure and ground state.", "The magnetic order is undecided, since the lowest states are too close to rank with confidence.", "The electrons with a U may settle in several states, and this is the lowest that a search found in this cell.", "The crystal comes out as a metal with its U, which suits insulators: a U favours moments, and an order of charges or orbitals that would open a gap can be missed."]}, "run_times": {"this_property": ["r²SCAN+U single point with electric field gradients, 2 runs (38 atoms, spin-polarised): 85 s (120 k-points) and 2.5 min (240 k-points) on 16 vCPUs (AMD EPYC).", "r²SCAN+U single point (38 atoms, 192 k-points, spin-polarised): 3.5 min on 16 vCPUs (AMD EPYC).", "Together these used 2.0 vCPU-hours."]}}